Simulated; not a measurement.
{"formula": "LiNpCl6", "space_group": "C2/m", "property": "band gap", "method": {"name": "HSE06, without phonons or spin–orbit coupling", "program": "dft", "known_error": "We have no test on such magnets, and in our tests on four magnetic dioxides of actinides HSE06 missed the measured gap by 0.3 eV on average."}, "notes": ["Whether the gap is direct is judged in the zone of the magnetic cell, which is twice as large as the crystal's primitive cell and folds its bands.", "Spin–orbit coupling, which is left out, splits a partly filled f shell, and may change this gap markedly.", "The remaining notes are on the crystal's structure and ground state.", "A partly filled 5f shell has several states in r²SCAN, and a calculation can end in one that is up to 0.1 eV per atom above the lowest, with another gap and another ranking of the magnetic orders.", "The ground state's moments on neptunium are the spins alone, without the orbital moments that spin–orbit coupling brings. The real moments on neptunium, and their order, may be quite different, or they may vanish.", "r²SCAN puts the filled 5f levels of neptunium too high and the empty ones too low, so the real gap may be much wider than r²SCAN's, as it was by 1.5 to 2 eV in our tests of three dioxides.", "r²SCAN+rVV10 can choose the wrong magnetic order, or give one to a crystal that really has none."], "caution": "Some of these results are doubtful; see the notes after them.", "values": {"band_gap_eV": 2.48, "gap_type": "indirect", "least_direct_gap_eV": 2.54, "band_gap_with_spin_orbit_eV": null}, "structure": {"cell": {"a": 6.37, "b": 10.867, "c": 6.299, "beta": 109.03}, "sites": [["Li", "2a", 0, 0, 0], ["Np", "2d", 0, 0.5, 0.5], ["Cl", "4i", 0.2554, 0, 0.7403], ["Cl", "8j", 0.2509, 0.3412, 0.752]], "relaxed_in": "r²SCAN+rVV10", "starting_structure": "a calculated one from the Alexandria database"}, "ground_state": {"method": "r²SCAN+rVV10", "program": "dft", "energy_above_hull_meV_per_atom": 22, "band_gap_eV": 1.0, "band_gap_with_spin_orbit_eV": 0.86, "magnetic_order": "antiferromagnetic"}, "notes_on_the_results": {"notes": ["HSE06's state is the lower of two that were found with the d or f orbitals filled differently, by 3 meV per atom.", "HSE06 with spin–orbit coupling isn't set up here for magnets. The change that the coupling makes in r²SCAN+rVV10 would leave a gap of 2.34 eV, but what it does to this partly filled shell there needn't hold in HSE06."]}, "run_times": {"this_property": ["HSE06 single point with band energies, with its SCF unconverged (16 atoms, 24 k-points, bands at 5 k-points, spin-polarised): 1.8 min on 16 vCPUs (Intel Xeon).", "HSE06 single point with band energies, 2 runs (16 atoms, 24 k-points, bands at 5 k-points, spin-polarised): 26 to 27 min each on 16 vCPUs (Intel Xeon).", "PBEsol+U single point, 2 runs (16 atoms, 9 k-points, spin-polarised): 21 s to 3.9 min each on 4 vCPUs (Intel Xeon).", "PBEsol+U search for the lowest filling of the orbitals (16 atoms, 9 k-points, spin-polarised, light settings): 3.9 min on 4 vCPUs (Intel Xeon).", "Together these used 15 vCPU-hours."]}}